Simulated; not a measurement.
{"formula": "CaY3Mg4", "space_group": "P4/mmm", "property": "relaxed structure and formation energy", "method": {"name": "r²SCAN", "program": "dft", "known_error": "On alloys and other crystals with few anions or none in our tests, it missed measured formation enthalpies by 0.05 eV per atom and volumes by 1.5% on average. Its competing phases and elements may have used any of our builds. Put on one zero, their energies agreed within 0.13 meV per atom in nine of ten, but about one magnetic run in fifty ended in another state."}, "notes": ["A learned potential took the relaxation's first steps, and DFT finished it. No distortion of lower symmetry was looked for, except any that an order of spins or orbitals brings, so the crystal may be unstable against one.", "The hull is built from a list of measured and predicted phases of these elements, in the same method. Most of those were relaxed by a learned potential and then loosely by DFT, which in a few left the potential's cell as it was.", "In our tests the cohesive energies of 22 transition metals missed by 0.4 eV per atom on average, and a compound carries its elements' errors in proportion.", "The states at the Fermi level are averaged over about 0.1 eV.", "A label such as Y1 counts that element's sites, in the structure's order.", "The formation energy is relative to fcc Ca, hcp Y (ferromagnetic in r²SCAN, unlike the real metal; the moments lower that metal by about 40 meV per Y atom) and hcp Mg.", "Our list of phases has no other structure of this formula, so none was compared."], "caution": "Some of these results are doubtful; see the notes after them.", "structure": {"cell": {"a": 5.437, "c": 7.717}, "sites": [["Ca", "1a", 0, 0, 0], ["Y", "1b", 0, 0, 0.5], ["Y", "1c", 0.5, 0.5, 0], ["Y", "1d", 0.5, 0.5, 0.5], ["Mg", "4i", 0, 0.5, 0.2555]], "relaxed_in": "r²SCAN", "before_relaxation": {"source": "a calculated one from the Alexandria database", "space_group": "P4/mmm", "cell": {"a": 5.438, "c": 7.664}, "sites": [["Ca", "1a", 0, 0, 0], ["Y", "1b", 0, 0, 0.5], ["Y", "1c", 0.5, 0.5, 0], ["Y", "1d", 0.5, 0.5, 0.5], ["Mg", "4i", 0, 0.5, 0.2554]]}}, "values": {"formation_energy_eV_per_atom": -0.097, "energy_above_hull_meV_per_atom": 12, "cohesive_energy_eV_per_atom": 2.76, "band_gap_eV": 0.0, "states_at_fermi_level_per_eV_per_atom": 0.74, "unenhanced_sommerfeld_coefficient_mJ_per_K2_per_mol_of_atoms": 1.74, "density_g_per_cm3": 2.94, "volume_Å3_per_atom": 28.52, "magnetic_order": "ferromagnetic", "kind_of_order_is_decided_in_this_method": false, "net_moment_μB_per_formula_unit": 0.38, "dimensions_of_bonding": 3, "is_polar": false, "nearest_neighbours_Å": {"Y–Mg": 3.31, "Ca–Mg": 3.36}, "neighbours": {"Ca": "8 Mg at 3.36 Å and 6 Y (4 at 3.84 and 2 at 3.86 Å)", "Y1": "8 Mg at 3.31 Å, 4 Y at 3.84 Å and 2 Ca at 3.86 Å", "Y2": "8 Mg at 3.36 Å, 4 Ca at 3.84 Å and 2 Y at 3.86 Å", "Y3": "8 Mg at 3.31 Å and 6 Y (4 at 3.84 and 2 at 3.86 Å)", "Mg": "6 Y (4 at 3.31 and 2 at 3.36 Å) and 2 Ca at 3.36 Å"}, "shortest_distances_of_other_pairs_Å": {"Mg–Mg": 3.77}, "lowest_mixture_of_other_formulas": [{"formula": "YMg", "space_group": "Pm-3m", "share_of_atoms": 0.75, "formation_energy_eV_per_atom": -0.112, "structure_is_from": "the Materials Project"}, {"formula": "CaMg2", "space_group": "P6_3/mmc", "share_of_atoms": 0.188, "formation_energy_eV_per_atom": -0.131, "structure_is_from": "the Materials Project"}, {"formula": "Ca", "share_of_atoms": 0.062}], "energy_above_that_mixture_meV_per_atom": 12}, "notes_on_the_results": {"notes": ["The relaxed crystal is itself among the listed phases, one from Alexandria.", "The magnetic order is undecided, since a rougher run with opposed spins, which are slight within the atomic spheres, ended near or below parallel spins and wasn't followed up. DFT often gives a metal weak moments that the real one lacks, so this one's may not be real."]}, "run_times": {"relaxation_and_ground_state": ["The learned potential PET-MAD, first guess at the structure, which DFT may not use (8 atoms): 10 s on 4 vCPUs (AMD EPYC).", "r²SCAN single point, 11 runs (8 atoms): from 6 s (245 k-points, light settings) to 26 s (392 k-points, spin-polarised) on 4 vCPUs (AMD EPYC), summing to 2.6 min.", "r²SCAN single point, 5 runs (16 atoms, spin-polarised, light settings): from 13 s (100 k-points) to 26 s (128 k-points) on 16 vCPUs (AMD EPYC), summing to 85 s.", "r²SCAN relaxation (8 atoms, 245 k-points, spin-polarised, 4 steps): 12 s on 16 vCPUs (AMD EPYC).", "r²SCAN single point with band energies (8 atoms, 392 k-points, bands at 100 k-points, spin-polarised): 15 s on 16 vCPUs (AMD EPYC).", "Together these used 41 vCPU-minutes."]}}